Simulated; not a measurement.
{"formula": "Sc2RuPdGa4", "space_group": "Amm2", "property": "optical response and colour of a metal", "method": {"name": "r²SCAN", "program": "dft", "known_error": "In our tests on 21 metals, its reflectance near 633 nm missed the measured one by 4 percentage points in the median, but by 19 to 28 in copper, TiN and AuAl₂, and in an earlier test by 38 in VN."}, "notes": ["The spectrum is that of independent particles, without local fields or spin–orbit coupling. The free electrons' damping isn't calculated, but taken as 0.1 eV. The transitions between bands are smeared by 0.1 eV, and their lifetimes, which would smooth peaks and dips, are left out.", "A reflectance is a flat surface's at normal incidence, and the colour is that of its mirror reflection in daylight. They and ε are means over polarisations. The film is free-standing and has that mean ε, and the sunlight is AM1.5G. The sphere is far smaller than the wavelength, and a value for a range is a mean over photon energy. The dip is the lowest clear local minimum from 390 to 750 nm, and its place is only rough.", "The lowest plasmon is taken as the first energy at which ε₁ rises through zero with an ε₂ under 2, or under 5 if that zero is sharp. The strongest peak of energy loss can lie far higher. Over 8 eV ε₁ often grazes zero, so the plasmon can be many eV wide, and another zero could have counted. Its energy hasn't been tested against measurement."], "structure": {"cell": {"a": 6.474, "b": 4.24, "c": 9.74}, "sites": [["Sc", "2a", 0, 0, 0], ["Sc", "2b", 0.5, 0, 0.1636], ["Ru", "2a", 0, 0, 0.28], ["Pd", "2b", 0.5, 0, 0.8768], ["Ga", "4c", 0.199, 0, 0.7079], ["Ga", "4c", 0.3, 0, 0.447]], "relaxed_in": "r²SCAN", "starting_structure": "a calculated one from the Open Quantum Materials Database"}, "values": {"unscreened_plasma_energy_of_free_electrons_eV": 3.95, "least_unscreened_plasma_energy_over_polarisations_eV": 3.26, "polarisation_of_plasmon_and_onset": "along b", "lowest_plasmon_eV": 14.63, "interband_onset_eV": null, "reflectance_percent": {"450 nm": 51, "550 nm": 46, "633 nm": 52, "650 nm": 53}, "permittivity_at_633_nm": {"ε1": -0.94, "ε2": 16}, "dip_in_reflectance": {"wavelength_nm": 540, "reflectance_percent": 46}, "interband_ε2": {"0.5 eV": 96, "0.75 eV": 39, "1 eV": 27, "1.25 eV": 24, "1.5 eV": 21, "2 eV": 15, "3 eV": 13, "5 eV": 9.3}, "plasmonic_quality_−ε1/ε2_at_633_nm": 0.06, "colour_CIELAB": {"L*": 75, "a*": 4, "b*": -3, "C*": 5}, "sunlight_absorbed_by_an_opaque_piece_percent": 42, "daylight_through_a_10_nm_film_percent": 29, "width_of_hyperbolic_range_eV": 0.0, "absorption_of_a_small_sphere_in_water_um2_per_um3": {"400 to 700 nm": 16, "700 to 1350 nm": 6.2}, "mean_interband_ε2_from_800_to_2500_nm": 35}, "ground_state": {"method": "r²SCAN", "program": "dft", "energy_above_hull_meV_per_atom": 38, "magnetic_order": "none"}, "notes_on_the_results": {"notes": ["The free electrons' plasma energy is 3.95 eV (3.3 along a, 4.6 along b and 3.9 along c). The plasmon is given for light polarised along b, where the crystal conducts best. That polarisation's ε₁ first rises through zero at 2.22 eV, but with an ε₂ of 9.5 that is too damped to count as a plasmon. The lowest zero that is sharp, or has little loss, is the plasmon at 14.63 eV.", "Up to 8 eV, the mean ε₂ of the transitions between bands has a local peak of 18 at 2.5 eV. For light polarised along b, the ε₂ of the transitions between bands is already over 1 at 0.3 eV, the lowest energy that is looked at, so no onset is given. A clear window, in which it stays under 1 just above the plasmon, is looked for only where the plasmon lies under 5 eV.", "At 633 nm, by axis, ε is −4.0 + 19i along a, −4.3 + 12i along b and 5.5 + 15i along c. Depending on the polarisation, it reflects 57% along a, 54% along b and 45% along c, a contrast of 13 points by the unrounded values.", "The absorption of a small sphere of it in water has no strong, clear peak between 0.5 and 5 eV, but rises to 56 μm² per μm³ by 5 eV. The sphere's plasmon needs ε₁ near −3.5 and a small ε₂.", "From 2.33 eV to 4.53 eV, ε₁ is negative for one polarisation and positive for another, and that is the widest of several such stretches. But to count as hyperbolic it has to be larger in size than ε₂ in both, and no such range is 0.05 eV wide. Within that stretch it comes nearest at 3.00 eV, where ε is −1.9 + 13i along a, 2.7 + 11i along b and −4.4 + 14i along c."]}, "run_times": {"this_property": ["r²SCAN single point with independent-particle optics (8 atoms, 480 k-points, 240-point k-mesh for the optics, 117 bands, k·p interpolation between the k-points): 1.8 min on 4 vCPUs (AMD EPYC)."]}}